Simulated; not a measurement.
{"formula": "Zr4RuCu", "space_group": "Cmmm", "property": "plasma frequency and Fermi velocity", "method": {"name": "r²SCAN", "program": "The DFT code and BoltzTraP2 26.3.1", "known_error": "In our tests on 28 metals, its plasma frequencies missed the measured ones by 13% in the median and were mostly too high, most of all in the magnets Fe and FeSn, at 1.7 and 2.6 times the measured."}, "notes": ["BoltzTraP2 interpolated the bands from 290 irreducible k-points. The sums over the Fermi surface are at 300 K, without spin–orbit coupling. The plasma frequency is Drude's, unscreened. All electrons are taken to have one mean free path λ, which isn't calculated. Correlations that make electrons heavier are left out."], "structure": {"cell": {"a": 4.634, "b": 10.764, "c": 4.612}, "sites": [["Zr", "4i", 0, 0.3469, 0], ["Zr", "4j", 0, 0.1517, 0.5], ["Ru", "2a", 0, 0, 0], ["Cu", "2c", 0.5, 0, 0.5]], "relaxed_in": "r²SCAN", "starting_structure": "a calculated one from the Open Quantum Materials Database"}, "values": {"plasma_frequency_eV": 3.71, "rms_fermi_velocity_1e5_m_per_s": 4.2, "resistivity_times_mean_free_path_1e-16_ohm_m2": 16.2, "lowest_plasma_frequency_eV": 3.34, "highest_plasma_frequency_eV": 4.03, "resistivity_times_mean_free_path_along_best_axis_1e-16_ohm_m2": 13.7, "resistivity_times_mean_free_path_along_worst_axis_1e-16_ohm_m2": 20.6}, "ground_state": {"method": "r²SCAN", "program": "dft", "energy_above_hull_meV_per_atom": 23, "magnetic_order": "none"}, "notes_on_the_results": {"notes": ["The plasma frequency is 4.03 eV along a, 3.73 along c and 3.34 along b, with a root mean square of 3.71. On their own k-mesh, these sums have 0.57 states per eV and atom at the Fermi level.", "The resistivity times λ is 13.7 × 10⁻¹⁶ Ω m² along a, 15.8 along c and 20.6 along b, with a harmonic mean of 16.2."]}, "run_times": {"this_property": ["r²SCAN single point with band energies (6 atoms, 420 k-points, bands at 117 k-points): 15 s on 4 vCPUs (AMD EPYC).", "r²SCAN single point with band energies, 2 runs (6 atoms, 420 k-points): 7 s (bands at 290 k-points) and 11 s (bands at 320 k-points) on 16 vCPUs (AMD EPYC).", "BoltzTraP2, band interpolation and Boltzmann transport, 2 runs (6 atoms): 4 s (5 bands, 117 irreducible k-points) and 5 s (6 bands, 290 irreducible k-points) on 4 vCPUs (AMD EPYC).", "Together these used 6.4 vCPU-minutes."]}}